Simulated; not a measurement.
{"formula": "Mg3Pd12Te", "space_group": "P4/mmm", "property": "electric field gradients and quadrupole couplings", "method": {"name": "r²SCAN", "program": "our DFT code", "known_error": "In our tests on 74 crystals, 83 quadrupole couplings of various elements lay typically 10% from the measured ones, and within 25% four times in five, though small ones can be far off."}, "notes": ["The gradients are for atoms at rest. Vzz is the tensor's principal value of largest size. A coupling is the size of eQVzz/h, for the isotope's tabulated quadrupole moment Q (Stone, IAEA, INDC(NDS)-0833, 2021). A site's number counts its element's sites in the structure's order.", "Spin–orbit coupling is left out, which can move the gradients at and beside Te. In our tests it moved some heavy elements' by next to nothing, and Bi's in Bi₂Se₃ by over half."], "caution": "Some of these results are doubtful; see the notes after them.", "structure": {"cell": {"a": 3.961, "c": 15.845}, "sites": [["Mg", "1a", 0, 0, 0], ["Mg", "2g", 0, 0, 0.244], ["Pd", "1c", 0.5, 0.5, 0], ["Pd", "1d", 0.5, 0.5, 0.5], ["Pd", "2h", 0.5, 0.5, 0.2461], ["Pd", "4i", 0, 0.5, 0.1224], ["Pd", "4i", 0, 0.5, 0.3697], ["Te", "1b", 0, 0, 0.5]], "relaxed_in": "r²SCAN", "starting_structure": "a calculated one from the Alexandria database"}, "values": {"sites": {"Mg1": {"Vzz_1e21_V_per_m2": 0.02}, "Mg2": {"Vzz_1e21_V_per_m2": 0.12, "asymmetry": 0.0, "Vzz_axis": "along c", "isotope": "25Mg", "quadrupole_coupling_size_MHz": 0.557, "highest_NQR_line_MHz": 0.167}, "Pd1": {"Vzz_1e21_V_per_m2": -3.33, "asymmetry": 0.0, "isotope": "105Pd", "quadrupole_coupling_size_MHz": 53.1, "highest_NQR_line_MHz": 15.9}, "Pd2": {"Vzz_1e21_V_per_m2": -8.23, "asymmetry": 0.0, "isotope": "105Pd", "quadrupole_coupling_size_MHz": 131, "highest_NQR_line_MHz": 39.4}, "Pd3": {"Vzz_1e21_V_per_m2": -3.25, "asymmetry": 0.0, "isotope": "105Pd", "quadrupole_coupling_size_MHz": 51.8, "highest_NQR_line_MHz": 15.5}, "Pd4": {"Vzz_1e21_V_per_m2": -3.56, "asymmetry": 0.14, "isotope": "105Pd", "quadrupole_coupling_size_MHz": 56.8, "highest_NQR_line_MHz": 17.0}, "Pd5": {"Vzz_1e21_V_per_m2": -5.89, "asymmetry": 0.07, "isotope": "105Pd", "quadrupole_coupling_size_MHz": 93.9, "highest_NQR_line_MHz": 28.2}, "Te": {"Vzz_1e21_V_per_m2": 8.31, "asymmetry": 0.0}}}, "ground_state": {"method": "r²SCAN", "program": "our DFT code", "energy_above_hull_meV_per_atom": 43, "magnetic_order": "none"}, "notes_on_the_results": {"notes": ["At Mg1, a coarser mesh of k-points changes the gradient by 49%.", "The gradient at Pd1, Pd2, Pd3, Pd4 and Pd5 is what is left of large parts that cancel. In our repeats of gradients over 0.3 × 10²¹ V/m² that passed our other checks, our DFT code's and VASP's sizes differed by over a quarter at 3 of 36 sites of Pd and 12 of 55 of Pt.", "At Pd1, Pd2, Pd3, Pd4, Pd5 and Te, a coarser mesh of k-points may change the gradient by up to a quarter, or by 0.04 × 10²¹ V/m² where it is small.", "At Mg1 the asymmetry comes out as 0.00, with Vzz along c, and 25Mg's coupling and highest NQR line as 0.087 and 0.026 MHz. Only Vzz is given as a value, and it shows only that the gradient is near zero, since in a metal so small a one may be mostly the k-mesh's noise."]}, "run_times": {"this_property": ["Our DFT code, r²SCAN single point with electric field gradients (16 atoms, 768 k-points): 12 s on 16 vCPUs (AMD EPYC).", "Our DFT code, r²SCAN single point with electric field gradients (16 atoms, 392 k-points): 68 s on 4 vCPUs (Intel Xeon).", "Together these used 7.7 vCPU-minutes."]}}